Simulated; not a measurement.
{"formula": "CsAgHfSe3", "space_group": "P2_1/m", "property": "Bader charges", "method": {"name": "r²SCAN+rVV10, with Bader's analysis of the density", "program": "our DFT code", "known_error": "In our tests on over 100 crystals, our DFT code's and VASP's mean charges of an element differed by 0.01 e in the median, and by about 0.3 e at most, in perchlorates, where our DFT code's match a calculation with all the electrons."}, "notes": ["Sites are numbered by element in the order of the structure's list, and are given only where an element's atoms differ by 0.05 e or more.", "A Bader charge is not an oxidation state: in a salt it's usually smaller, and in an alloy it also counts how the atoms share the space.", "Our own script averages the atoms' charges, and gives any maximum of the density on a bond between two like atoms of a non-metal or metalloid to those atoms.", "The values leave out spin–orbit coupling.", "The remaining notes are on the crystal's structure and ground state.", "r²SCAN+rVV10 puts Cu's and Ag's filled d levels too high, so such a compound's gap is typically 0.6 to 1.1 eV too narrow, and can close."], "structure": {"cell": {"a": 8.996, "b": 3.972, "c": 10.256, "beta": 113.09}, "sites": [["Cs", "2e", 0.2446, 0.25, 0.2743], ["Ag", "2e", 0.0696, 0.25, 0.6046], ["Hf", "2e", 0.6866, 0.25, 0.1564], ["Se", "2e", 0.1245, 0.25, 0.8739], ["Se", "2e", 0.5297, 0.25, 0.8683], ["Se", "2e", 0.7449, 0.25, 0.4271]], "relaxed_in": "r²SCAN+rVV10", "starting_structure": "a calculated one, made by putting other elements into a structure from the Materials Project or the Crystallography Open Database and relaxing it with the learned potential PET-OMat"}, "values": {"mean_charges_e": {"Cs": 0.8, "Ag": 0.19, "Hf": 2.1, "Se": -1.03}, "charges_of_unlike_sites_e": {"Se1": -1.05, "Se2": -1.15, "Se3": -0.88}, "mean_basin_volumes_Å3": {"Cs": 36.7, "Ag": 19.5, "Hf": 13.4, "Se": 32.7}}, "ground_state": {"method": "r²SCAN+rVV10", "program": "our DFT code", "energy_above_hull_meV_per_atom": 0, "magnetic_order": "none"}, "run_times": {"this_property": ["Our DFT code, r²SCAN+rVV10 single point with Bader charges (12 atoms, 120 k-points): 21 s on 16 vCPUs (Intel Xeon)."]}}